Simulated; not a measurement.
{"formula": "K2PdH4", "space_group": "I4/mmm", "property": "elastic stiffness", "method": {"name": "r²SCAN, from the stresses under strains of about 1% with the atoms relaxed, at 0 K", "program": "dft", "known_error": "In our tests of r²SCAN on semiconductors and insulators without moments, the bulk modulus was typically 6% from the measured one (167 crystals), and the shear modulus 4%, mostly too high (57)."}, "notes": ["The constants are the independent ones, in Voigt's notation, with x along a and y in the plane of a and b.", "The first three moduli are a polycrystal's, as Hill's means of Reuss's and Voigt's bounds, and they give the sound speeds and the Debye temperature. The hydrostatic bulk modulus is a single crystal's, in the limit of zero pressure. The minimum conductivity is Cahill's estimate of what vibrations alone would carry in the same solid fully disordered, at high temperature, and isn't the crystal's.", "An elastically stable crystal can still have unstable vibrations.", "The remaining notes are on the crystal's structure and ground state.", "The gap in r²SCAN is typically 20 to 30% too narrow, by our tests."], "structure": {"cell": {"a": 5.833, "c": 7.614}, "sites": [["K", "4d", 0, 0.5, 0.25], ["Pd", "2a", 0, 0, 0], ["H", "8h", 0.1996, 0.1996, 0]], "relaxed_in": "r²SCAN", "starting_structure": "a calculated one from the Materials Project"}, "values": {"bulk_modulus_GPa": 16.4, "shear_modulus_GPa": 8.4, "young_modulus_GPa": 21.5, "poisson_ratio": 0.28, "elastically_stable": true, "elastic_constants_GPa": {"C11": 27.1, "C12": 9.7, "C13": 10.2, "C33": 33.4, "C44": 7.7, "C66": 7.8}, "density_g_per_cm3": 2.42, "hydrostatic_bulk_modulus_GPa": 16.3, "bulk_modulus_bounds_GPa": [16.3, 16.4], "shear_modulus_bounds_GPa": [8.3, 8.5], "universal_anisotropy_index": 0.1, "bulk_over_shear_modulus": 1.95, "young_moduli_along_x_y_z_GPa": [22.2, 22.2, 27.7], "linear_compressibilities_along_x_y_z_per_TPa": [22.7, 22.7, 16.1], "longitudinal_sound_speed_km_per_s": 3.37, "transverse_sound_speed_km_per_s": 1.86, "mean_sound_speed_km_per_s": 2.08, "debye_temperature_K": 234, "minimum_lattice_thermal_conductivity_W_per_m_K": 0.56}, "ground_state": {"method": "r²SCAN", "program": "dft", "energy_above_hull_meV_per_atom": 0, "magnetic_order": "none"}, "run_times": {"this_property": ["r²SCAN relaxation in a fixed cell for the elastic constants, 4 runs (7 atoms, 5×5×5 k-mesh, 3 steps): 7 to 14 s each on 4 vCPUs (AMD EPYC), summing to 44 s."]}}